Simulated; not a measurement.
{"formula": "C12H18N4Se2", "space_group": "C2/c", "property": "electric field gradients and quadrupole couplings", "method": {"name": "r²SCAN+rVV10", "program": "dft", "known_error": "In our tests on 74 crystals, 83 quadrupole couplings of various elements lay typically 10% from the measured ones, and within 25% four times in five, though small ones can be far off."}, "notes": ["The gradients are for atoms at rest. Vzz is the tensor's principal value of largest size. A coupling is the size of eQVzz/h, for the isotope's tabulated quadrupole moment Q (Stone, IAEA, INDC(NDS)-0833, 2021). A site's number counts its element's sites in the structure's order.", "Our tests had no ²H, and no ¹⁴N in a molecule. Where water or a CH₃, NH₃ or NH₄ group turns, a measured coupling is an average, and can be far smaller.", "The remaining notes are on the crystal's structure and ground state.", "In a crystal of molecules, the gap in r²SCAN+rVV10 was typically 35 to 45% narrower than by G₀W₀ in our tests."], "caution": "Some of these results are doubtful; see the notes after them.", "values": {"sites": {"C1": {"Vzz_1e21_V_per_m2": 3.66, "asymmetry": 0.04}, "C2": {"Vzz_1e21_V_per_m2": 3.64, "asymmetry": 0.28}, "C3": {"Vzz_1e21_V_per_m2": -0.71, "asymmetry": 0.95}, "C4": {"Vzz_1e21_V_per_m2": -1.1, "asymmetry": 0.35}, "C5": {"Vzz_1e21_V_per_m2": -2.35, "asymmetry": 0.66}, "C6": {"Vzz_1e21_V_per_m2": -2.44, "asymmetry": 0.55}, "H1": {"Vzz_1e21_V_per_m2": 2.68, "asymmetry": 0.08, "isotope": "2H", "quadrupole_coupling_size_MHz": 0.185, "highest_NQR_line_MHz": 0.143}, "H2": {"Vzz_1e21_V_per_m2": 2.72, "asymmetry": 0.09, "isotope": "2H", "quadrupole_coupling_size_MHz": 0.188, "highest_NQR_line_MHz": 0.145}, "H3": {"Vzz_1e21_V_per_m2": 2.72, "asymmetry": 0.08, "isotope": "2H", "quadrupole_coupling_size_MHz": 0.188, "highest_NQR_line_MHz": 0.145}, "H4": {"Vzz_1e21_V_per_m2": 2.61, "asymmetry": 0.08, "isotope": "2H", "quadrupole_coupling_size_MHz": 0.181, "highest_NQR_line_MHz": 0.139}, "H5": {"Vzz_1e21_V_per_m2": 2.75, "asymmetry": 0.03, "isotope": "2H", "quadrupole_coupling_size_MHz": 0.19, "highest_NQR_line_MHz": 0.144}, "H6": {"Vzz_1e21_V_per_m2": 2.61, "asymmetry": 0.03, "isotope": "2H", "quadrupole_coupling_size_MHz": 0.18, "highest_NQR_line_MHz": 0.136}, "H7": {"Vzz_1e21_V_per_m2": 2.6, "asymmetry": 0.07, "isotope": "2H", "quadrupole_coupling_size_MHz": 0.18, "highest_NQR_line_MHz": 0.138}, "H8": {"Vzz_1e21_V_per_m2": 2.85, "asymmetry": 0.11, "isotope": "2H", "quadrupole_coupling_size_MHz": 0.197, "highest_NQR_line_MHz": 0.153}, "H9": {"Vzz_1e21_V_per_m2": 2.9, "asymmetry": 0.11, "isotope": "2H", "quadrupole_coupling_size_MHz": 0.201, "highest_NQR_line_MHz": 0.156}, "N1": {"Vzz_1e21_V_per_m2": -5.9, "asymmetry": 0.02, "Vzz_axis": "at 89° to its shortest bond (to C)", "isotope": "14N", "quadrupole_coupling_size_MHz": 2.92, "highest_NQR_line_MHz": 2.2}, "N2": {"Vzz_1e21_V_per_m2": -5.84, "asymmetry": 0.08, "Vzz_axis": "at 90° to its shortest bond (to C)", "isotope": "14N", "quadrupole_coupling_size_MHz": 2.89, "highest_NQR_line_MHz": 2.23}, "Se": {"Vzz_1e21_V_per_m2": 55.6, "asymmetry": 0.33}}}, "structure": {"cell": {"a": 11.343, "b": 8.747, "c": 14.084, "beta": 106.63}, "sites": [["C", "8f", 0.0406, 0.131, 0.1206], ["C", "8f", 0.0499, 0.4309, 0.6374], ["C", "8f", 0.0616, 0.4914, 0.5392], ["C", "8f", 0.078, 0.1491, 0.6306], ["C", "8f", 0.1129, 0.2286, 0.8768], ["C", "8f", 0.115, 0.0737, 0.8812], ["H", "8f", 0.0161, 0.4989, 0.8374], ["H", "8f", 0.0421, 0.2011, 0.4024], ["H", "8f", 0.0936, 0.1414, 0.0674], ["H", "8f", 0.0986, 0.1671, 0.1934], ["H", "8f", 0.1082, 0.3978, 0.0537], ["H", "8f", 0.1227, 0.4159, 0.5128], ["H", "8f", 0.1385, 0.4349, 0.6943], ["H", "8f", 0.1831, 0.3118, 0.8766], ["H", "8f", 0.1873, -0.0085, 0.8864], ["N", "8f", 0.0024, 0.0265, 0.623], ["N", "8f", 0.0062, 0.2736, 0.6302], ["Se", "8f", 0.2431, 0.145, 0.6405]], "relaxed_in": "r²SCAN+rVV10", "starting_structure": "a measured one from the Crystallography Open Database"}, "ground_state": {"method": "r²SCAN+rVV10", "program": "dft", "energy_above_hull_meV_per_atom": 154, "magnetic_order": "none"}, "notes_on_the_results": {"notes": ["By Löwdin's projections, N1's p orbital along the axis of Vzz holds 1.48 electrons, and the two across it 1.18 each on average; N2's p orbital along the axis of Vzz holds 1.48 electrons, and the two across it 1.19 each on average. These counts move charge from anions to cations, so they compare only between sites with like neighbours, and to about 0.03 electron. In our tests such counts followed large changes of a gradient, but not always those of about 10%.", "Where the asymmetry is near 1, Vzz's sign and axis say little.", "The remaining notes are on the crystal's structure and ground state.", "Its volume ends 7% smaller than in the measured structure from which it began. The calculation leaves out thermal and zero-point expansion."]}, "run_times": {"this_property": ["r²SCAN+rVV10 single point with electric field gradients (72 atoms, 72 k-points): 23 s on 16 vCPUs (Intel Xeon).", "r²SCAN+rVV10 single point (72 atoms, 72 k-points): 69 s on 16 vCPUs (Intel Xeon).", "Together these used 25 vCPU-minutes."]}}